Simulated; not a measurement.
{"formula": "YMo6Se4S4", "space_group": "P1", "property": "relaxed structure and formation energy", "method": {"name": "r²SCAN", "program": "dft", "known_error": "On compounds other than oxides and halides in our tests, it missed measured formation enthalpies by 0.06 eV per atom and volumes by 1.6% on average. Its competing phases and elements may have used any of our builds. Put on one zero, their energies agreed within 0.13 meV per atom in nine of ten, but about one magnetic run in fifty ended in another state."}, "notes": ["The hull is built from a list of measured and predicted phases of these elements, in the same method. Most of those were relaxed by a learned potential and then loosely by DFT, which in a few left the potential's cell as it was.", "In our tests the cohesive energies of 22 transition metals missed by 0.4 eV per atom on average, and a compound carries its elements' errors in proportion.", "The states at the Fermi level are averaged over about 0.1 eV.", "A label such as Mo1 counts that element's sites, in the structure's order.", "Our list of phases has no other structure of this formula, so none was compared."], "caution": "Some of these results are doubtful; see the notes after them.", "structure": {"cell": {"a": 6.652, "b": 6.641, "c": 6.747, "alpha": 94.24, "beta": 90.98, "gamma": 88.46}, "sites": [["Y", "1a", 0, 0, 0], ["Mo", "1a", 0.2031, 0.6204, 0.3751], ["Mo", "1a", 0.3878, 0.4916, 0.6923], ["Mo", "1a", 0.4123, 0.2714, 0.3449], ["Mo", "1a", 0.5227, 0.8067, 0.5198], ["Mo", "1a", 0.5457, 0.5866, 0.1693], ["Mo", "1a", 0.7389, 0.4555, 0.4856], ["Se", "1a", 0.2105, 0.4021, 0.0403], ["Se", "1a", 0.6092, 0.1714, 0.6764], ["Se", "1a", 0.724, 0.6739, 0.8187], ["Se", "1a", 0.8433, 0.7896, 0.3175], ["S", "1a", 0.1035, 0.3168, 0.5373], ["S", "1a", 0.2087, 0.8172, 0.6944], ["S", "1a", 0.3449, 0.9029, 0.2042], ["S", "1a", 0.7255, 0.2656, 0.1667]], "relaxed_in": "r²SCAN", "before_relaxation": {"source": "a guess, made by putting other elements into another crystal's structure, and relaxing or resizing it with learned potentials", "space_group": "P1", "cell": {"a": 6.619, "b": 6.623, "c": 6.682, "alpha": 89.68, "beta": 89.98, "gamma": 89.29}, "sites": [["Y", "1a", 0, 0, 0], ["Mo", "1a", 0.219, 0.5733, 0.4415], ["Mo", "1a", 0.4052, 0.4344, 0.7586], ["Mo", "1a", 0.4263, 0.2247, 0.4184], ["Mo", "1a", 0.5403, 0.7557, 0.5754], ["Mo", "1a", 0.5621, 0.549, 0.2356], ["Mo", "1a", 0.7525, 0.4072, 0.5517], ["Se", "1a", 0.2204, 0.3673, 0.1165], ["Se", "1a", 0.6173, 0.1094, 0.762], ["Se", "1a", 0.7474, 0.6153, 0.8751], ["Se", "1a", 0.8621, 0.7566, 0.3666], ["S", "1a", 0.1152, 0.249, 0.6221], ["S", "1a", 0.2238, 0.7553, 0.7563], ["S", "1a", 0.3558, 0.8646, 0.255], ["S", "1a", 0.7444, 0.2285, 0.2376]]}}, "values": {"formation_energy_eV_per_atom": -0.963, "energy_above_hull_meV_per_atom": 0, "cohesive_energy_eV_per_atom": 4.95, "band_gap_eV": 0.0, "states_at_fermi_level_per_eV_per_atom": 0.5, "unenhanced_sommerfeld_coefficient_mJ_per_K2_per_mol_of_atoms": 1.19, "density_g_per_cm3": 6.2, "volume_Å3_per_atom": 19.81, "magnetic_order": "none", "dimensions_of_bonding": 3, "is_polar": true, "nearest_neighbours_Å": {"Mo–S": 2.41, "Mo–Se": 2.54, "Y–S": 2.7}, "neighbours": {"Y": "3 S (2 at 2.70 and 1 at 2.74 Å) and 4 Se (3 at 2.87 to 3.05 and 1 at 3.58 Å) [1 more Se at 4.20 Å]", "Mo1": "3 S (1 at 2.44, 1 at 2.47 and 1 at 2.49 Å), 2 Se at 2.59 and 2.65 Å and 4 Mo at 2.63 to 2.69 Å", "Mo2, Mo4 and Mo6": "2 S at 2.41 to 2.60 Å, 3 Se at 2.54 to 2.76 Å and 4 Mo at 2.63 to 2.74 Å", "Mo3": "3 S (1 at 2.42, 1 at 2.45 and 1 at 2.61 Å), 2 Se at 2.62 and 2.69 Å and 4 Mo (1 at 2.65, 1 at 2.66 and 2 at 2.67 Å)", "Mo5": "2 S at 2.42 and 2.46 Å, 3 Se (1 at 2.57, 1 at 2.67 and 1 at 2.77 Å) and 4 Mo (2 at 2.66 and 2 at 2.69 Å)", "Se1 and Se3": "4 Mo at 2.58 to 2.77 Å and 1 Y at 3.04 to 3.05 Å", "Se2": "4 Mo at 2.54 to 2.69 Å and 1 Y at 3.58 Å", "Se4": "4 Mo at 2.55 to 2.68 Å and 1 Y at 2.87 Å", "S1": "4 Mo at 2.43 to 2.60 Å", "S2 and S4": "3 Mo at 2.41 to 2.44 Å and 1 Y at 2.70 Å", "S3": "4 Mo at 2.46 to 2.61 Å and 1 Y at 2.74 Å"}, "shortest_distances_of_other_pairs_Å": {"Y–Mo": 3.9}, "lowest_mixture_of_other_formulas": [{"formula": "YMo6S8", "space_group": "R-3", "share_of_atoms": 0.5, "formation_energy_eV_per_atom": -1.065, "structure_is_from": "the Materials Project"}, {"formula": "MoSe2", "space_group": "P6_3/mmc", "share_of_atoms": 0.325, "formation_energy_eV_per_atom": -0.746, "structure_is_from": "the Materials Project"}, {"formula": "Mo", "share_of_atoms": 0.092}, {"formula": "Y2Se3", "space_group": "Fddd", "share_of_atoms": 0.083, "formation_energy_eV_per_atom": -2.198, "structure_is_from": "the Materials Project"}], "energy_above_that_mixture_meV_per_atom": -5}, "notes_on_the_results": {"notes": ["DFT reaches this structure both by itself and after a learned potential has taken the relaxation's first steps. No distortion of lower symmetry was looked for, except any that an order of spins or orbitals brings, so the crystal may be unstable against one.", "The crystal's relaxation moved far from the starting structure.", "Through its 4 Se and 3 S, Y shares edges with 4 Mo, and corners with 18 Mo. Through their 2 Se and 3 S, Mo1 and Mo3 each share edges with 1 Y and 5 Mo, and corners with 2 Y and 4 Mo (Mo–Se/S–Mo 122 to 138°). Through their 3 Se and 2 S, Mo2 and Mo6 each share edges with 5 Mo, and corners with 4 Y and 4 Mo (Mo–S/Se–Mo 124 to 138°). Through their 3 Se and 2 S, Mo4 and Mo5 each share edges with 1 Y and 5 Mo, and corners with 3 Y and 4 Mo (Mo–Se/S–Mo 122 to 135°).", "The formation energy is relative to hcp Y (ferromagnetic in r²SCAN, unlike the real metal; the moments lower that metal by about 40 meV per Y atom), bcc Mo, trigonal Se and orthorhombic S₈.", "No lower state came from starting with parallel spins.", "Its Fermi level lies about 0.2 eV below a gap of about 1.1 eV, with 1 hole between them for every 15 atoms."]}, "run_times": {"relaxation_and_ground_state": ["The learned potential PET-MAD, first guess at the structure, which DFT may not use (15 atoms): 18 s on 4 vCPUs (AMD EPYC).", "r²SCAN single point, 6 runs (15 atoms): from 20 s (120 k-points, spin-polarised, light settings) to 55 s (320 k-points) on 16 vCPUs, summing to 3.6 min.", "r²SCAN relaxation, 2 runs (15 atoms, 9 steps): 17 s (48 k-points) and 58 s (128 k-points) on 16 vCPUs.", "r²SCAN single point with band energies (15 atoms, 144 k-points, bands at 384 k-points): 90 s on 16 vCPUs (Intel Xeon).", "Together these used 1.7 vCPU-hours."]}}